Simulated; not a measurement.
{"formula": "C4H16B2N2", "space_group": "P-1", "property": "band gap under pressure", "method": {"name": "r²SCAN+rVV10, from cells of slightly less and more volume with the shape and atoms relaxed, at 0 K", "program": "dft", "known_error": "In our tests of r²SCAN on nine mostly stiff crystals without moments, the gap's dE/d ln V was on average 1.0 eV from the measured one and its dE/dP 7 meV per GPa, though a soft crystal's error per GPa can be many times that."}, "notes": ["Its molecules, chains or layers are only weakly bound to one another, so the modulus, and any slope per GPa, is rough.", "The remaining notes are on the crystal's structure and ground state.", "In a crystal of molecules, the gap in r²SCAN+rVV10 was typically 35 to 45% narrower than by G₀W₀ in our tests."], "caution": "Some of these results are doubtful; see the notes after them.", "values": {"gap_slope_with_pressure_meV_per_GPa": -49.1, "gap_slope_with_log_volume_eV": 0.47, "least_direct_gap_slope_with_log_volume_eV": -3.15, "hydrostatic_bulk_modulus_GPa": 9.5}, "structure": {"cell": {"a": 5.623, "b": 5.838, "c": 6.137, "alpha": 80.11, "beta": 81.91, "gamma": 66.43}, "sites": [["C", "2i", 0.1759, 0.1672, 0.1723], ["C", "2i", 0.2856, 0.6707, 0.7304], ["H", "2i", 0.1637, 0.7107, 0.316], ["H", "2i", 0.1425, 0.1387, 0.0095], ["H", "2i", 0.2261, 0.1517, 0.6002], ["H", "2i", 0.1776, 0.3552, 0.1622], ["H", "2i", 0.2905, 0.4804, 0.738], ["H", "2i", 0.3171, 0.6991, 0.894], ["H", "2i", 0.3635, 0.0276, 0.2214], ["H", "2i", 0.44, 0.6922, 0.6111], ["B", "2i", 0.0192, 0.1381, 0.5889], ["N", "2i", 0.0318, 0.8572, 0.662]], "relaxed_in": "r²SCAN+rVV10", "starting_structure": "a measured one from the Crystallography Open Database"}, "ground_state": {"method": "r²SCAN+rVV10", "program": "dft", "energy_above_hull_meV_per_atom": 228, "band_gap_eV": 5.84, "magnetic_order": "none"}, "notes_on_the_results": {"notes": ["With 2% less and more volume (steps of 0.02 in ln V), and the shape and atoms relaxed, the pressure changes by +0.20 and −0.18 GPa, which is a bulk modulus of 9.5 GPa. Each 1% of volume changes a by 0.36%, b by 0.41% and c by 0.24%, and the angles too.", "The r²SCAN+rVV10 gap changes by −9 meV when squeezed and by +9 meV when stretched, so dE/d ln V is 0.47 eV and dE/dP is −49.1 meV per GPa.", "The least direct gap changes by +64 meV when squeezed and by −62 meV when stretched, so its dE/d ln V is −3.15 eV and its dE/dP is 332.3 meV per GPa.", "A slope of under 1 eV in the volume is within the method's error, so even its sign is unsure.", "The remaining notes are on the crystal's structure and ground state.", "Its volume ends 8% smaller than in the measured structure from which it began. The calculation leaves out thermal and zero-point expansion."]}, "run_times": {"this_property": ["r²SCAN+rVV10 relaxation in a fixed cell, 11 runs (24 atoms, 216 k-points): from 5 s (1 step) to 45 s (7 steps) on 16 vCPUs, summing to 4.5 min.", "r²SCAN+rVV10 single point with band energies, 3 runs (24 atoms, bands at 94 k-points): from 7 s to 15 s (both of those: 60 k-points) on 16 vCPUs (Intel Xeon), summing to 30 s.", "Together these used 79 vCPU-minutes."]}}